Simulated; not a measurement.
{"formula": "NaRhTe2", "space_group": "P-3m1", "property": "refractive index and optical absorption", "method": {"name": "r²SCAN+rVV10 by independent particles, moved to HSE06's gap, without excitons, local fields, phonons or spin–orbit coupling", "program": "dft", "known_error": "In our tests on 54 crystals with direct gaps over 1.2 eV, it missed the refractive index measured below the gap by 3% on average, while Abbe numbers were about a quarter too high, and absorption near the edge was often only half the measured."}, "notes": ["The onsets share the error of HSE06's gap. In our tests on 13 compounds of Ru, Rh or Os without moments, to which it gave under 2.3 eV, HSE06's gap was always wider than the measured one, by 0.35 eV on average.", "Coordinates of k are in the reciprocal axes of the conventional cell.", "The remaining notes are on the crystal's structure and ground state.", "With spin–orbit coupling a gap in r²SCAN+rVV10 is usually too narrow, so it needn't be nearer the real one than the gap without."], "caution": "Some of these results are doubtful; see the notes after them.", "values": {"refractive_index_at_long_wavelengths": 3.86, "electronic_permittivity": 14.9, "refractive_index_at_589_nm": 3.65, "refractive_index_at_589_nm_by_polarisation": {"across c": 4.05, "along c": 2.73}, "birefringence_at_long_wavelengths": 0.789, "birefringence_at_589_nm": 1.319, "abbe_number": null, "onset_of_direct_absorption_at_1_per_μm_eV": 1.13, "onset_above_band_gap_eV": 0.41, "onset_of_direct_absorption_at_10_per_μm_eV": 1.4, "direct_absorption_at_589_nm_per_μm": 52, "efficiency_of_an_ideal_solar_cell_0.5_μm_thick_by_direct_absorption_percent": 17.3}, "structure": {"cell": {"a": 4.049, "c": 6.96}, "sites": [["Na", "1a", 0, 0, 0], ["Rh", "1b", 0, 0, 0.5], ["Te", "2d", "1/3", "2/3", 0.3105]], "relaxed_in": "r²SCAN+rVV10", "starting_structure": "a calculated one from the Alexandria database"}, "ground_state": {"method": "r²SCAN+rVV10", "program": "dft", "energy_above_hull_meV_per_atom": 10, "magnetic_order": "none"}, "notes_on_the_results": {"notes": ["Every transition is moved up by 0.37 eV, which makes the least direct gap 1.13 eV, as in HSE06. The band gap in HSE06 is 0.72 eV, and without phonons nothing is absorbed between the two.", "The transition across r²SCAN+rVV10's least direct gap, at a point near k = (0.24, 0, 0.24), is allowed: its Kane energy 2|p|²/m is 1.35 eV, as a mean over polarisations (1.1 across c and 1.9 along c).", "Up to 8 eV, the mean ε₂, smoothed by 0.1 eV, has peaks of 20 at 1.9 eV and 8.8 at 5.8 eV.", "Light of 589 nm lies above the direct gap, so the index there is the real part of a complex one, which we haven't tested and which can change fast with the wavelength. The mean index doesn't rise from 656 nm to 486, where it is 4.39 and 3.39, so it has no Abbe number.", "Sunlight (AM1.5G) offers 59.4 mA/cm² above the band gap of 0.72 eV, of which a film 500 nm thick on a mirror, with no reflection at its front, absorbs 42.9 by direct transitions. With only the radiative loss of a perfect absorber with that gap, a film's efficiency would be 17.3%. With so indirect a gap a real film also absorbs with a phonon's help, as silicon does, and could be far more efficient.", "Spin–orbit coupling, which is left out, narrows the least direct gap by 0.11 eV, and may move the onsets by as much. A solar cell's efficiency could be far from this one.", "The remaining notes are on the crystal's structure and ground state.", "In r²SCAN+rVV10, a gap as narrow as this crystal's is often half the real one, or less."]}, "run_times": {"this_property": ["HSE06 single point with band energies (4 atoms, 196 k-points, bands at 6 k-points): 8 s on 16 vCPUs (AMD EPYC 9R45).", "HSE06 single point (4 atoms, 196 k-points): 8 s on 16 vCPUs (Intel Xeon 6975P-C).", "r²SCAN+rVV10 single point with independent-particle optics (4 atoms, 375 k-points, 53 bands, k·p interpolation between the k-points): 17 s on 4 vCPUs (AMD EPYC).", "r²SCAN+rVV10 single point with independent-particle optics (4 atoms, 375 k-points, 1 k-point for the optics, 12 empty bands): 14 s on 4 vCPUs (AMD EPYC).", "Together these used 6.3 vCPU-minutes."]}}